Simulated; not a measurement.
{"formula": "Ba2BiZnS5", "space_group": "Cmc2_1", "property": "band gap", "method": {"name": "HSE06, without phonons or spin–orbit coupling", "program": "dft", "known_error": "In our tests HSE06 closed several narrow gaps, of up to 0.3 eV, and an optical one of 0.75 eV. A zero can also be false where the real crystal has a lower symmetry."}, "notes": ["The calculation keeps the crystal's symmetry, so it could miss a gap that needs orbitals or charges to order, or atoms to pair."], "values": {"band_gap_eV": 0.0, "band_gap_with_spin_orbit_eV": null}, "structure": {"cell": {"a": 4.122, "b": 17.657, "c": 12.844}, "sites": [["Ba", "4a", 0, 0.109, 0], ["Ba", "4a", 0, 0.1293, 0.3646], ["Bi", "4a", 0, 0.2038, 0.6637], ["Zn", "4a", 0, 0.4482, 0.2623], ["S", "4a", 0, 0.0394, 0.672], ["S", "4a", 0, 0.2892, 0.0214], ["S", "4a", 0, 0.3143, 0.3127], ["S", "4a", 0, 0.3511, 0.68], ["S", "4a", 0, 0.4926, 0.9199]], "relaxed_in": "r²SCAN+rVV10", "starting_structure": "a calculated one from the Alexandria database"}, "ground_state": {"method": "r²SCAN+rVV10", "program": "dft", "energy_above_hull_meV_per_atom": 95, "band_gap_eV": 0.0, "band_gap_with_spin_orbit_eV": 0.0, "magnetic_order": "none"}, "notes_on_the_results": {"notes": ["HSE06 with spin–orbit coupling wasn't run, since so plain a metal would have no gap with it either."]}, "run_times": {"this_property": ["HSE06 single point with band energies (18 atoms, 60 k-points, bands at 7 k-points): 87 s on 32 vCPUs (Intel Xeon)."]}}